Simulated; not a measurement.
{"formula": "Bi2Ge2Te5", "space_group": "P-3m1", "property": "plasma frequency and Fermi velocity", "method": {"name": "r²SCAN+rVV10", "program": "The DFT code and BoltzTraP2 26.3.1", "known_error": "In our tests on 28 metals, its plasma frequencies missed the measured ones by 13% in the median and were mostly too high, most of all in the magnets Fe and FeSn, at 1.7 and 2.6 times the measured."}, "notes": ["BoltzTraP2 interpolated the bands from 4196 irreducible k-points. The sums over the Fermi surface are at 300 K, without spin–orbit coupling. The plasma frequency is Drude's, unscreened. All electrons are taken to have one mean free path λ, which isn't calculated. Correlations that make electrons heavier are left out."], "caution": "Some of these results are doubtful; see the notes after them.", "structure": {"cell": {"a": 4.267, "c": 17.885}, "sites": [["Bi", "2d", "1/3", "2/3", 0.1177], ["Ge", "2c", 0, 0, 0.3391], ["Te", "1a", 0, 0, 0], ["Te", "2d", "1/3", "2/3", 0.4161], ["Te", "2d", "1/3", "2/3", 0.7822]], "relaxed_in": "r²SCAN+rVV10", "starting_structure": "a calculated one from the Alexandria database"}, "values": {"plasma_frequency_eV": 0.67, "rms_fermi_velocity_1e5_m_per_s": 3.1, "resistivity_times_mean_free_path_1e-16_ohm_m2": 363, "lowest_plasma_frequency_eV": 0.54, "highest_plasma_frequency_eV": 0.73, "resistivity_times_mean_free_path_along_best_axis_1e-16_ohm_m2": 318, "resistivity_times_mean_free_path_along_worst_axis_1e-16_ohm_m2": 506}, "ground_state": {"method": "r²SCAN+rVV10", "program": "dft", "energy_above_hull_meV_per_atom": 54, "magnetic_order": "none"}, "notes_on_the_results": {"notes": ["The plasma frequency is 0.73 eV in the ab plane and 0.54 along c, with a root mean square of 0.67. On their own k-mesh, these sums have 0.056 states per eV and atom at the Fermi level.", "The resistivity times λ is 318 × 10⁻¹⁶ Ω m² in the ab plane and 506 along c, with a harmonic mean of 363.", "In this method it has few carriers, whose number rests on a slight overlap of the bands, so these figures are only rough.", "The remaining notes are on the crystal's structure and ground state.", "Another structure of this formula, one from the Materials Project in space group P-3m1 too but with its atoms arranged differently, lies 18 meV per atom below the crystal.", "The ground state's bands, in r²SCAN+rVV10, touch or overlap only slightly, and that functional can close a real gap."]}, "run_times": {"this_property": ["r²SCAN+rVV10 single point with band energies, 12 runs (9 atoms, 225 k-points): from 8 s (bands at 38 k-points) to 71 s (bands at 2,098 k-points) on 16 vCPUs (AMD EPYC), summing to 6.5 min.", "BoltzTraP2, band interpolation and Boltzmann transport, 5 runs (9 atoms, 4 bands): from 2 s (38 irreducible k-points) to 16 s (1,661 irreducible k-points) on 4 vCPUs (AMD EPYC), summing to 26 s.", "BoltzTraP2, band interpolation and Boltzmann transport (9 atoms, 4 bands, 4,196 irreducible k-points): 1.8 min on 32 vCPUs (AMD EPYC).", "Together these used 2.7 vCPU-hours."]}}